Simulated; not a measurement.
{"formula": "Tl2HgPu3O12", "space_group": "P-1", "property": "relaxed structure and formation energy", "method": {"name": "r²SCAN+U (U = 1 eV on Pu)", "program": "dft", "known_error": "On 18 oxides and halides of Np and Pu in our tests, each left out of the fit of its elements' energies, it missed measured formation enthalpies by 0.04 eV per atom on average, but, partly against estimated enthalpies, it put some halides 0.05 to 0.27 too low."}, "notes": ["DFT took every step of the relaxation. No distortion of lower symmetry was looked for, except any that an order of spins or orbitals brings, so the crystal may be unstable against one.", "The values with spin–orbit coupling rest on a further run, with no atom moved and the spins started along c. All the others leave it out.", "The hull is built from a list of measured and predicted phases of these elements, in the same method. Most of those were relaxed by a learned potential and then loosely by DFT, which in a few left the potential's cell as it was.", "The energies of the metals with a U, and of O₂, F₂ and Cl₂, each have a shift that is fitted to measured formation enthalpies.", "The density takes Pu's mass number as 244.", "A label such as Pu1 counts that element's sites, in the structure's order.", "Our list of phases has no other structure of this formula, so none was compared.", "The moments on plutonium are the spins alone, without the orbital moment, which opposes the spin and is usually as large or larger. The real moments on plutonium, and their order, may be quite different, or they may vanish.", "Plutonium has no stable isotope, so this crystal is radioactive.", "The formation energy isn't corrected for spin–orbit coupling.", "In our tests on NpO₂ and PuO₂, the gap in r²SCAN+U was 0.9 to 1.4 eV too narrow (against the measured gaps in McCleskey et al., J. Appl. Phys. 113, 013515, 2013).", "With spin–orbit coupling a gap in r²SCAN+U is usually too narrow, so it needn't be nearer the real one than the gap without.", "r²SCAN+U can choose the wrong magnetic order, or give one to a crystal that really has none.", "With a U, an order of the f orbitals can distort a crystal far more than it really does."], "caution": "Some of these results are doubtful; see the notes after them.", "structure": {"cell": {"a": 7.277, "b": 7.463, "c": 7.629, "alpha": 63.1, "beta": 64.7, "gamma": 65.73}, "sites": [["Tl", "2i", 0.4663, 0.3389, 0.2901], ["Hg", "1a", 0, 0, 0], ["Pu", "1b", 0, 0, 0.5], ["Pu", "1c", 0, 0.5, 0], ["Pu", "1d", 0.5, 0, 0], ["O", "2i", 0.0246, 0.5806, 0.1736], ["O", "2i", 0.0994, 0.165, 0.5222], ["O", "2i", 0.1149, 0.738, 0.7604], ["O", "2i", 0.3148, 0.9597, 0.8798], ["O", "2i", 0.32, 0.9025, 0.2731], ["O", "2i", 0.3313, 0.2957, 0.9791]], "relaxed_in": "r²SCAN+U (U = 1 eV on Pu)", "before_relaxation": {"source": "a calculated one from the Alexandria database", "space_group": "R-3m", "cell": {"a": 7.991, "c": 18.132}, "sites": [["Tl", "6c", 0, 0, 0.3587], ["Hg", "3a", 0, 0, 0], ["Pu", "9d", 0.5, 0, 0.5], ["O", "18h", 0.1258, 0.8742, 0.1763], ["O", "18h", 0.1519, 0.8481, 0.9377]]}}, "values": {"formation_energy_eV_per_atom": -1.906, "energy_above_hull_meV_per_atom": 196, "band_gap_eV": 1.62, "gap_is_direct": false, "least_direct_gap_eV": 1.67, "density_g_per_cm3": 7.92, "volume_Å3_per_atom": 17.87, "magnetic_order": "ferrimagnetic", "kind_of_order_is_decided_in_this_method": false, "net_moment_μB_per_formula_unit": 2.0, "band_gap_with_spin_orbit_eV": 1.22, "dimensions_of_bonding": 3, "is_polar": false, "nearest_neighbours_Å": {"Pu–O": 1.76, "Hg–O": 2.02, "Tl–O": 2.67}, "neighbours": {"Tl": "5 O at 2.67 to 3.11 Å [1 more O at 3.26 Å]", "Hg": "4 O (2 at 2.02 and 2 at 2.75 Å, the nearest two 180° apart) [HgO₄, flat, with angles of 85, 95 and 180°; 2 more O at 2.91 Å]", "Pu1": "6 O (2 at 1.76, 2 at 2.24 and 2 at 2.29 Å, the nearest two 180° apart) [PuO₆ octahedron, uneven bonds]", "Pu2": "6 O (2 at 1.78, 2 at 2.04 and 2 at 2.24 Å, the nearest two 180° apart) [PuO₆ octahedron, uneven bonds]", "Pu3": "6 O (2 at 1.91, 2 at 2.01 and 2 at 2.09 Å) [PuO₆ octahedron, angles 87 to 93°]", "O1": "1 Pu at 1.78 Å and 1 Hg at 2.75 Å", "O2": "1 Pu at 1.76 Å and 1 Tl at 2.95 Å", "O3": "2 Pu at 2.04 and 2.24 Å (134° apart) and 1 Tl at 2.74 Å", "O4": "1 Hg at 2.02 Å, 1 Pu at 2.09 Å and 1 Tl at 2.67 Å", "O5": "2 Pu at 1.91 and 2.29 Å (143° apart)", "O6": "2 Pu at 2.01 and 2.24 Å (141° apart) and 2 Tl at 3.08 and 3.11 Å"}, "shortest_distances_of_other_pairs_Å": {"Hg–Pu": 3.64, "Tl–Tl": 3.89, "Tl–Pu": 3.93, "Pu–Pu": 3.95}, "lowest_mixture_of_other_formulas": [{"formula": "PuO2", "space_group": "Fm-3m", "share_of_atoms": 0.5, "formation_energy_eV_per_atom": -3.613, "structure_is_from": "the Materials Project"}, {"formula": "Tl2O3", "space_group": "Ia-3", "share_of_atoms": 0.278, "formation_energy_eV_per_atom": -0.872, "structure_is_from": "the Materials Project"}, {"formula": "HgO", "space_group": "Pnma", "share_of_atoms": 0.111, "formation_energy_eV_per_atom": -0.477, "structure_is_from": "the Materials Project"}, {"formula": "O2", "share_of_atoms": 0.111}], "energy_above_that_mixture_meV_per_atom": 196}, "notes_on_the_results": {"notes": ["The crystal's relaxation began in space group R-3m with 18 atoms in the primitive cell, and didn't keep that symmetry.", "Through its 5 O, Tl shares edges with 1 Tl and 2 Pu, and corners with 1 Hg and 4 Pu. Through its 4 O, Hg shares corners with 2 Tl and 4 Pu. Through its 6 O, Pu1 shares corners with 4 Tl and 4 Pu (Pu–O–Pu 134 to 143°). Through their 6 O, Pu2 and Pu3 each share edges with 2 Tl, and corners with 2 Tl, 2 Hg and 4 Pu (Pu–O–Pu 134 to 143°).", "The formation energy is relative to hcp Tl, solid Hg, Pu's fitted energy and O₂'s fitted energy.", "The magnetic order is undecided, since the lowest states are too close to rank with confidence.", "Occupations of the f shells' natural orbitals, out of 1 for each spin, with U = 1 eV on Pu: Pu2, majority 0.99, 0.67, 0.51, 0.34, 0.31, 0.23, 0.16 and minority 0.61, 0.32, 0.27, 0.22, 0.17, 0.15, 0.00; Pu1, majority 0.99, 0.97, 0.68, 0.35, 0.34, 0.14, 0.10 and minority 0.60, 0.26, 0.25, 0.11, 0.10, 0.05, 0.00; Pu3, majority 0.99, 0.55, 0.50, 0.46, 0.26, 0.23, 0.20 and minority 0.42, 0.34, 0.29, 0.23, 0.21, 0.18, 0.00. These 5f orbitals are found without spin–orbit coupling, which would mix them, so the real states are combinations of them.", "The electrons with a U may settle in several states, and this is the lowest that a search found in this cell. The orbitals with a U have less symmetry than the starting structure, and the atoms were free to follow.", "The band gap is indirect, from a point near k = (0.33, −0.07, 0.17) to Γ. Both edges of the gap belong to the majority spin. The least direct gap within one spin lies at Γ. Here k is in the reciprocal axes of the conventional cell."]}, "run_times": {"relaxation_and_ground_state": ["The learned potential PET-OMat, first guess at the structure, which DFT may not use (18 atoms): 8 s on 4 vCPUs (AMD EPYC).", "r²SCAN+U single point, 28 runs (18 atoms): from 43 s to 11 min (both of those: 3×3×3 k-mesh, spin-polarised) on 4 vCPUs (Intel Xeon), summing to 2.4 h.", "r²SCAN+U single point, 50 runs (spin-polarised): from 11 s (18 atoms, 3×3×3 k-mesh, light settings) to 10 min (36 atoms, 12 k-points, light settings) on 16 vCPUs (Intel Xeon), summing to 2.5 h.", "r²SCAN+U single point (36 atoms, 75 k-points, spin-polarised): 25 min on 32 vCPUs (Intel Xeon).", "r²SCAN+U search for the lowest filling of the orbitals, 6 runs (spin-polarised, light settings): from 82 s (18 atoms, 12 k-points) to 13 min (36 atoms, 4 k-points) on 4 vCPUs (Intel Xeon), summing to 26 min.", "r²SCAN+U relaxation, with its SCF unconverged, 5 runs (spin-polarised): from 4.7 min (36 atoms, 18 k-points) to 53 min (36 atoms, 72 k-points) on 16 vCPUs, summing to 93 min.", "r²SCAN+U relaxation, 9 runs (spin-polarised): from 3.8 min (18 atoms, 3×3×3 k-mesh, 10 steps) to 2.5 h (18 atoms, 4×4×4 k-mesh, 30 steps) on 16 vCPUs (Intel Xeon), summing to 3.7 h.", "r²SCAN+U relaxation, 5 runs (spin-polarised): from 7.5 min (18 atoms, 5×5×5 k-mesh, 2 steps) to 32 min (36 atoms, 75 k-points, 2 steps) on 32 vCPUs, summing to 78 min.", "r²SCAN+U single point with band energies, 4 runs (18 atoms, spin-polarised): from 41 s (3×3×3 k-mesh, bands at 18 k-points) to 2.5 min (144 k-points, bands at 125 k-points) on 16 vCPUs (Intel Xeon), summing to 6.6 min.", "r²SCAN+U+SOC single point with band energies, 2 runs (18 atoms, 3×3×3 k-mesh): 2.4 min (bands at 18 k-points) and 41 min (with a search for the band edges over many further k-points) on 16 vCPUs.", "Together these used 203 vCPU-hours."]}}